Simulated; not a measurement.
{"series": "A radical breaks one of a surface atom's bonds (the etchant: OH; the surface: Si(111), with one H on each top Si atom; the site: 1; the atom's end groups at first: (OH); the atom that the radical attacks: the reacting one; the kind of bond: one to the solid; the earlier steps' gas: H₂O)", "what_changes": "the number of earlier steps on that atom", "about": "These values are gathered from the members' own records, and the series may have further members that aren't given here. A pair of members is compared in the methods that have both. The methods disagree on it if two put it in opposite orders, each by more than any stated margin, and it's otherwise too close to tell if one is within that margin. Signs are counted likewise. A percentage is null where the mean size is within the margin. Agreement between methods doesn't show that they're right.", "quantities": [{"quantity": "the largest rise on the whole way from the reactants to the products, any desorption included, in eV", "methods_and_checks": [{"for": ["0, (*Si)₃Si(OH), bond to *Si (a back bond)", "2, (*Si)Si(OH)₃, bond to *Si (a back bond)"], "about": "Plane-wave PAW DFT on slabs in the DFT code, with no zero-point terms. A learned potential proposed the structures, r²SCAN+rVV10 converged them, and any other method is a single point on those. For five abstractions of H from silanes and germane by H or Br atoms in the gas, whose measured activation energies are 0.03 to 0.22 eV, r²SCAN+rVV10 and HSE06-D3(BJ) gave no barrier, and CCSD(T) on r²SCAN+rVV10's paths was 67% too low, so all missed our mark. The highest step of one atom's removal didn't predict the measured activation energies of eight whole etches of Si and SiO₂, and missed our mark. Three of those, all by halogens or their atoms, had a stage for which no path to a stable product was found, and the other five were off by 0.8 eV on average (about 80%). RPBE has no dispersion term, so can put a state that dispersion binds, as it does a large adsorbed molecule, far too high. The methods' agreement is therefore also counted without it."}, {"for": ["1, (*Si)₂Si(OH)₂, bond to *Si (a back bond)"], "about": "Plane-wave PAW DFT on slabs in the DFT code, with no zero-point terms. A learned potential proposed the structures, r²SCAN+rVV10 converged them, and any other method is a single point on those. For five abstractions of H from silanes and germane by H or Br atoms in the gas, whose measured activation energies are 0.03 to 0.22 eV, r²SCAN+rVV10 and HSE06-D3(BJ) gave no barrier, and CCSD(T) on r²SCAN+rVV10's paths was 67% too low, so all missed our mark. The highest step of one atom's removal didn't predict the measured activation energies of eight whole etches of Si and SiO₂, and missed our mark. Three of those, all by halogens or their atoms, had a stage for which no path to a stable product was found, and the other five were off by 0.8 eV on average (about 80%). RPBE has no dispersion term, so can put a state that dispersion binds, as it does a large adsorbed molecule, far too high. The methods' agreement is therefore also counted without it. A value “on a cluster” is a hybrid's on the slab, corrected to the named method on a cluster that is cut from it, and so isn't independent of that hybrid's."}], "members": [{"member": "0, (*Si)₃Si(OH), bond to *Si (a back bond)", "note": "No path was found. One of its states has partly filled levels, and so no true spin state."}, {"member": "1, (*Si)₂Si(OH)₂, bond to *Si (a back bond)", "note": "No saddle was found. Its own record lists a doubt. A search for the etchant's first reaction there has a record of its own. Its path was found by leading the etchant in along one line, and a free one may react elsewhere first.", "r²SCAN+rVV10": 0.0}, {"member": "2, (*Si)Si(OH)₃, bond to *Si (a back bond)", "note": "No saddle was found. Its own record lists a doubt. Earlier steps left its group in a pit, and the value includes the relief of any strain there. Its path was found by leading the etchant in along one line, and a free one may react elsewhere first.", "r²SCAN+rVV10": 0.44, "HSE06-D3(BJ)": 0.51, "rev-vdW-DF2": 0.41, "RPBE": 0.0}]}, {"quantity": "the reaction energy, in eV", "methods_and_checks": [{"for": ["0, (*Si)₃Si(OH), bond to *Si (a back bond)", "2, (*Si)Si(OH)₃, bond to *Si (a back bond)"], "about": "Plane-wave PAW DFT on slabs in the DFT code, with no zero-point terms. A learned potential proposed the structures, r²SCAN+rVV10 converged them, and any other method is a single point on those. For five abstractions of H from silanes and germane by H or Br atoms in the gas, whose measured activation energies are 0.03 to 0.22 eV, r²SCAN+rVV10 and HSE06-D3(BJ) gave no barrier, and CCSD(T) on r²SCAN+rVV10's paths was 67% too low, so all missed our mark. The highest step of one atom's removal didn't predict the measured activation energies of eight whole etches of Si and SiO₂, and missed our mark. Three of those, all by halogens or their atoms, had a stage for which no path to a stable product was found, and the other five were off by 0.8 eV on average (about 80%). RPBE has no dispersion term, so can put a state that dispersion binds, as it does a large adsorbed molecule, far too high. The methods' agreement is therefore also counted without it."}, {"for": ["1, (*Si)₂Si(OH)₂, bond to *Si (a back bond)"], "about": "Plane-wave PAW DFT on slabs in the DFT code, with no zero-point terms. A learned potential proposed the structures, r²SCAN+rVV10 converged them, and any other method is a single point on those. For five abstractions of H from silanes and germane by H or Br atoms in the gas, whose measured activation energies are 0.03 to 0.22 eV, r²SCAN+rVV10 and HSE06-D3(BJ) gave no barrier, and CCSD(T) on r²SCAN+rVV10's paths was 67% too low, so all missed our mark. The highest step of one atom's removal didn't predict the measured activation energies of eight whole etches of Si and SiO₂, and missed our mark. Three of those, all by halogens or their atoms, had a stage for which no path to a stable product was found, and the other five were off by 0.8 eV on average (about 80%). RPBE has no dispersion term, so can put a state that dispersion binds, as it does a large adsorbed molecule, far too high. The methods' agreement is therefore also counted without it. A value “on a cluster” is a hybrid's on the slab, corrected to the named method on a cluster that is cut from it, and so isn't independent of that hybrid's."}], "members": [{"member": "0, (*Si)₃Si(OH), bond to *Si (a back bond)", "note": "Its own record lists a doubt. One of its states has partly filled levels, and so no true spin state. It's to the lowest product found. The first search's product gives -2.00 eV in r²SCAN+rVV10.", "r²SCAN+rVV10": -2.34, "HSE06-D3(BJ)": -2.22, "rev-vdW-DF2": -2.44, "RPBE": -1.84}, {"member": "1, (*Si)₂Si(OH)₂, bond to *Si (a back bond)", "note": "Its own record lists a doubt. A search for the etchant's first reaction there has a record of its own. It's to the lowest product found. The path's own is -2.88 eV in r²SCAN+rVV10.", "r²SCAN+rVV10": -2.94, "CCSD(T) on a cluster": -2.92, "HSE06-D3(BJ)": -2.83, "rev-vdW-DF2": -2.99, "RPBE": -2.54, "ωB97M-V on a cluster": -2.97}, {"member": "2, (*Si)Si(OH)₃, bond to *Si (a back bond)", "note": "Its own record lists a doubt. Earlier steps left its group in a pit, and the value includes the relief of any strain there.", "r²SCAN+rVV10": -3.51, "HSE06-D3(BJ)": -3.36, "rev-vdW-DF2": -3.56, "RPBE": -4.1}], "agreement": {"margin": 0.03, "all methods but RPBE and CCSD(T) on a cluster and ωB97M-V on a cluster": {"on_each_member's_sign": {"agree": 3, "disagree": 0}, "on_each_pair's_order": {"agree": 3, "disagree": 0}}, "all methods": {"on_each_member's_sign": {"agree": 3, "disagree": 0}, "on_each_pair's_order": {"agree": 3, "disagree": 0}}, "HSE06-D3(BJ) against r²SCAN+rVV10": {"on_each_member's_sign": {"agree": 3, "disagree": 0}, "on_each_pair's_order": {"agree": 3, "disagree": 0}, "mean_difference": 0.127, "mean_absolute_difference_as_percent_of_the_mean_size": 4.3, "mean_absolute_difference_in_changes_between_members_as_percent_of_their_mean_size": 3.4}, "rev-vdW-DF2 against r²SCAN+rVV10": {"on_each_member's_sign": {"agree": 3, "disagree": 0}, "on_each_pair's_order": {"agree": 3, "disagree": 0}, "mean_difference": -0.0667, "mean_absolute_difference_as_percent_of_the_mean_size": 2.3, "mean_absolute_difference_in_changes_between_members_as_percent_of_their_mean_size": 4.3}, "RPBE against r²SCAN+rVV10": {"on_each_member's_sign": {"agree": 3, "disagree": 0}, "on_each_pair's_order": {"agree": 3, "disagree": 0}, "mean_difference": 0.103, "mean_absolute_difference_as_percent_of_the_mean_size": 17.0, "mean_absolute_difference_in_changes_between_members_as_percent_of_their_mean_size": 93.2}}}]}